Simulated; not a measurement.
{"material": "amorphous Mg₀.₆Ta₀.₄O₁.₆ on 4H-SiC", "family": "amorphous insulators on GaN and silicon carbide", "design": {"channel": "4H-SiC", "host": "Mg", "guest": "Ta", "share": 0.4, "nitrogen": 0}, "what": "one periodic stack of amorphous Mg₀.₆Ta₀.₄O₁.₆ and 4H-SiC(0001), with two interfaces", "formula": "Mg24Ta16C120H24O76Si120", "method": "Quenched from the melt with the learned potential PET-MAD, and partly relaxed in r²SCAN with the channel's inner planes held. The barriers use this stack's line-up, HSE06 edges for the channel, and dielectric-dependent PBE0 edges for the vibrating glass. The channel is two mirrored halves, whose backs are capped with hydrogen and face each other across a gap.", "check_against_measurements": {"summary": "Barriers for holes were compared with 18 photoemission values from three groups, mostly of simple oxides on GaN. A change of insulator within one group's values was 0.63 eV off, against 1.03 eV for predicting no change, but among the metal oxides alone it was hardly better than predicting no change. Barriers for electrons failed the same check (1.6 eV off, no better than no change), and oxynitrides, the interface's own dipole and the other properties are unchecked.", "properties": {"barrier for holes": {"bar": "missed, with an error in a change of 0.63 eV, where 0.5 was allowed and predicting no change gives 1.03", "least_change_taken_as_resolved": "0.65 eV"}}, "failed": {"barrier for electrons": "an error in a change of 1.63 eV, against a bar of 0.50 and 1.60 for predicting no change"}}, "known_limit": "Against 12 measured cases on GaN and SiC, ten of this method's conduction edges were within about 0.8 eV, as often high as low. MgO's was about 3 eV too low, and that of an oxide of Al and Ti 1.5 eV too high. So a change in the barrier for electrons between insulators was no better than predicting none.", "caveats": ["By our own rule, a cell is partly crystallised if its cations' strongest Bragg peak is over half a perfect crystal's. Glassy ones have 0.15 to 0.4 of it, and some lie between.", "The hybrid's gaps of these glasses can miss those of real films by about 2 eV either way. Silica's is 9.9 eV against a measured 8.9 (Afanas'ev and Stesmans, 2000), and MgO's barriers on GaN are 2.3 eV for holes and 0.1 for electrons, against a measured 1.2 and 2.8 (Supardan and colleagues, 2019)."], "why_null": "On GaN, this method put the conduction edge about 3 eV too low for MgO, and 1.5 eV too high for an oxide of Al and Ti, so it gives no barrier for electrons for insulators like those.", "quench_ps": 14.1, "partly_crystallised": false, "strongest_bragg_peak_of_the_cations": 0.421, "barriers_ev": {"electrons": null, "holes": 2.338}, "r2scan_gap_at_one_k_point_ev": 2.5, "largest_force_left_ev_angstrom": 0.12, "structure_from_learned_potential": {"lattice_angstrom": [[9.228, 5.328, 0.0], [-9.228, 5.328, 0.0], [0.0, 0.0, 45.462]], "sites_fractional": [["Si", 0.0001, 0.5006, 0.6034], ["Si", 0.1643, 0.8342, 0.6015], ["Si", 0.0008, 0.0012, 0.6021], ["Si", 0.1653, 0.3331, 0.6039], ["Si", 0.3328, 0.6692, 0.604], ["Si", 0.332, 0.1685, 0.6025], ["Si", 0.5016, 0.5031, 0.6017], ["Si", 0.6643, 0.8323, 0.6019], ["Si", 0.5012, 0.0008, 0.602], ["Si", 0.6661, 0.3335, 0.6023], ["Si", 0.834, 0.6692, 0.6019], ["Si", 0.8308, 0.1682, 0.6024], ["C", 0.1655, 0.6671, 0.5894], ["C", 0.3333, 0.0009, 0.5892], ["C", 0.1663, 0.1682, 0.5888], ["C", 0.3326, 0.5014, 0.59], ["C", 0.4991, 0.8338, 0.5888], ["C", 0.4998, 0.3345, 0.5889], ["C", 0.6679, 0.6684, 0.5882], ["C", 0.8324, 0.001, 0.5897], ["C", 0.6654, 0.1676, 0.5884], ["C", 0.8334, 0.5009, 0.5896], ["C", 0.9991, 0.8342, 0.5881], ["C", 0.9994, 0.3343, 0.5894], ["Si", 0.1664, 0.6664, 0.5476], ["Si", 0.3333, 0.0001, 0.5473], ["Si", 0.1666, 0.1672, 0.5474], ["Si", 0.3329, 0.5002, 0.5479], ["Si", 0.4996, 0.8332, 0.5473], ["Si", 0.4998, 0.3334, 0.5473], ["Si", 0.6669, 0.667, 0.5469], ["Si", 0.8332, 0.0003, 0.5475], ["Si", 0.6664, 0.1668, 0.547], ["Si", 0.8335, 0.5001, 0.5475], ["Si", 0.9998, 0.8334, 0.5469], ["Si", 0.0, 0.3336, 0.5476], ["C", 0.1667, 0.5, 0.5337], ["C", 0.3333, 0.8333, 0.5337], ["C", 0.1667, 1.0, 0.5337], ["C", 0.3333, 0.3333, 0.5337], ["C", 0.5, 0.6667, 0.5337], ["C", 0.5, 0.1667, 0.5337], ["C", 0.6667, 0.5, 0.5337], ["C", 0.8333, 0.8333, 0.5337], ["C", 0.6667, 1.0, 0.5337], ["C", 0.8333, 0.3333, 0.5337], ["C", 0.0, 0.6667, 0.5337], ["C", 0.0, 0.1667, 0.5337], ["Si", 0.1667, 0.5, 0.492], ["Si", 0.3333, 0.8333, 0.492], ["Si", 0.1667, 1.0, 0.492], ["Si", 0.3333, 0.3333, 0.492], ["Si", 0.5, 0.6667, 0.492], ["Si", 0.5, 0.1667, 0.492], ["Si", 0.6667, 0.5, 0.492], ["Si", 0.8333, 0.8333, 0.492], ["Si", 0.6667, 1.0, 0.492], ["Si", 0.8333, 0.3333, 0.492], ["Si", 0.0, 0.6667, 0.492], ["Si", 0.0, 0.1667, 0.492], ["C", 0.1667, 0.6667, 0.4782], ["C", 0.3333, 0.0, 0.4782], ["C", 0.1667, 0.1667, 0.4782], ["C", 0.3333, 0.5, 0.4782], ["C", 0.5, 0.8333, 0.4782], ["C", 0.5, 0.3333, 0.4782], ["C", 0.6667, 0.6667, 0.4782], ["C", 0.8333, 0.0, 0.4782], ["C", 0.6667, 0.1667, 0.4782], ["C", 0.8333, 0.5, 0.4782], ["C", 0.0, 0.8333, 0.4782], ["C", 0.0, 0.3333, 0.4782], ["Si", 0.1667, 0.6667, 0.4366], ["Si", 0.3333, 0.0, 0.4366], ["Si", 0.1667, 0.1667, 0.4366], ["Si", 0.3333, 0.5, 0.4366], ["Si", 0.5, 0.8333, 0.4366], ["Si", 0.5, 0.3333, 0.4366], ["Si", 0.6667, 0.6667, 0.4366], ["Si", 0.8333, 0.0, 0.4366], ["Si", 0.6667, 0.1667, 0.4366], ["Si", 0.8333, 0.5, 0.4366], ["Si", 0.0, 0.8333, 0.4366], ["Si", 0.0, 0.3333, 0.4366], ["C", 1.0, 0.5, 0.4229], ["C", 0.1667, 0.8333, 0.4229], ["C", 0.0, 0.0, 0.4229], ["C", 0.1667, 0.3333, 0.4229], ["C", 0.3333, 0.6667, 0.4229], ["C", 0.3333, 0.1667, 0.4229], ["C", 0.5, 0.5, 0.4229], ["C", 0.6667, 0.8333, 0.4229], ["C", 0.5, 1.0, 0.4229], ["C", 0.6667, 0.3333, 0.4229], ["C", 0.8333, 0.6667, 0.4229], ["C", 0.8333, 0.1667, 0.4229], ["Si", 1.0, 0.5, 0.3813], ["Si", 0.1667, 0.8333, 0.3813], ["Si", 0.0, 0.0, 0.3813], ["Si", 0.1667, 0.3333, 0.3813], ["Si", 0.3333, 0.6667, 0.3813], ["Si", 0.3333, 0.1667, 0.3813], ["Si", 0.5, 0.5, 0.3813], ["Si", 0.6667, 0.8333, 0.3813], ["Si", 0.5, 1.0, 0.3813], ["Si", 0.6667, 0.3333, 0.3813], ["Si", 0.8333, 0.6667, 0.3813], ["Si", 0.8333, 0.1667, 0.3813], ["C", 0.1667, 0.6667, 0.3674], ["C", 0.3333, 0.0, 0.3674], ["C", 0.1667, 0.1667, 0.3674], ["C", 0.3333, 0.5, 0.3674], ["C", 0.5, 0.8333, 0.3674], ["C", 0.5, 0.3333, 0.3674], ["C", 0.6667, 0.6667, 0.3674], ["C", 0.8333, 0.0, 0.3674], ["C", 0.6667, 0.1667, 0.3674], ["C", 0.8333, 0.5, 0.3674], ["C", 0.0, 0.8333, 0.3674], ["C", 0.0, 0.3333, 0.3674], ["H", 0.1667, 0.6667, 0.3438], ["H", 0.3333, 0.0, 0.3438], ["H", 0.1667, 0.1667, 0.3438], ["H", 0.3333, 0.5, 0.3438], ["H", 0.5, 0.8333, 0.3438], ["H", 0.5, 0.3333, 0.3438], ["H", 0.6667, 0.6667, 0.3438], ["H", 0.8333, 0.0, 0.3438], ["H", 0.6667, 0.1667, 0.3438], ["H", 0.8333, 0.5, 0.3438], ["H", 0.0, 0.8333, 0.3438], ["H", 0.0, 0.3333, 0.3438], ["Si", 0.0047, 0.5072, 0.0005], ["Si", 0.1695, 0.8393, 0.0014], ["Si", 0.0052, 0.0075, 0.9994], ["Si", 0.1672, 0.3363, 0.0009], ["Si", 0.3347, 0.6724, 0.9998], ["Si", 0.3347, 0.173, 0.9998], ["Si", 0.5048, 0.5083, 0.9998], ["Si", 0.6695, 0.838, 0.9975], ["Si", 0.5069, 0.009, 0.9982], ["Si", 0.6698, 0.3393, 0.9998], ["Si", 0.8375, 0.6732, 0.0006], ["Si", 0.8349, 0.1735, 0.9998], ["C", 0.1696, 0.672, 0.0145], ["C", 0.3382, 0.0066, 0.0128], ["C", 0.1696, 0.1721, 0.0146], ["C", 0.3356, 0.5051, 0.0133], ["C", 0.5022, 0.8393, 0.0122], ["C", 0.503, 0.3392, 0.0133], ["C", 0.6696, 0.6724, 0.014], ["C", 0.8358, 0.0057, 0.0125], ["C", 0.6691, 0.1726, 0.0138], ["C", 0.8366, 0.5043, 0.0138], ["C", 0.0034, 0.84, 0.014], ["C", 0.0019, 0.3385, 0.0139], ["Si", 0.1672, 0.6674, 0.0557], ["Si", 0.3347, 0.0013, 0.055], ["Si", 0.1671, 0.1674, 0.0556], ["Si", 0.334, 0.501, 0.0552], ["Si", 0.5006, 0.8346, 0.0546], ["Si", 0.5006, 0.3345, 0.0551], ["Si", 0.667, 0.6677, 0.0552], ["Si", 0.8335, 0.0007, 0.0546], ["Si", 0.6669, 0.1674, 0.0553], ["Si", 0.8336, 0.5004, 0.0554], ["Si", 0.0003, 0.8346, 0.0555], ["Si", 0.9999, 0.3339, 0.0555], ["C", 0.1667, 0.5, 0.0691], ["C", 0.3333, 0.8333, 0.0691], ["C", 0.1667, 1.0, 0.0691], ["C", 0.3333, 0.3333, 0.0691], ["C", 0.5, 0.6667, 0.0691], ["C", 0.5, 0.1667, 0.0691], ["C", 0.6667, 0.5, 0.0691], ["C", 0.8333, 0.8333, 0.0691], ["C", 0.6667, 1.0, 0.0691], ["C", 0.8333, 0.3333, 0.0691], ["C", 0.0, 0.6667, 0.0691], ["C", 0.0, 0.1667, 0.0691], ["Si", 0.1667, 0.5, 0.1108], ["Si", 0.3333, 0.8333, 0.1108], ["Si", 0.1667, 1.0, 0.1108], ["Si", 0.3333, 0.3333, 0.1108], ["Si", 0.5, 0.6667, 0.1108], ["Si", 0.5, 0.1667, 0.1108], ["Si", 0.6667, 0.5, 0.1108], ["Si", 0.8333, 0.8333, 0.1108], ["Si", 0.6667, 1.0, 0.1108], ["Si", 0.8333, 0.3333, 0.1108], ["Si", 0.0, 0.6667, 0.1108], ["Si", 0.0, 0.1667, 0.1108], ["C", 0.1667, 0.6667, 0.1246], ["C", 0.3333, 0.0, 0.1246], ["C", 0.1667, 0.1667, 0.1246], ["C", 0.3333, 0.5, 0.1246], ["C", 0.5, 0.8333, 0.1246], ["C", 0.5, 0.3333, 0.1246], ["C", 0.6667, 0.6667, 0.1246], ["C", 0.8333, 0.0, 0.1246], ["C", 0.6667, 0.1667, 0.1246], ["C", 0.8333, 0.5, 0.1246], ["C", 0.0, 0.8333, 0.1246], ["C", 0.0, 0.3333, 0.1246], ["Si", 0.1667, 0.6667, 0.1662], ["Si", 0.3333, 0.0, 0.1662], ["Si", 0.1667, 0.1667, 0.1662], ["Si", 0.3333, 0.5, 0.1662], ["Si", 0.5, 0.8333, 0.1662], ["Si", 0.5, 0.3333, 0.1662], ["Si", 0.6667, 0.6667, 0.1662], ["Si", 0.8333, 0.0, 0.1662], ["Si", 0.6667, 0.1667, 0.1662], ["Si", 0.8333, 0.5, 0.1662], ["Si", 0.0, 0.8333, 0.1662], ["Si", 0.0, 0.3333, 0.1662], ["C", 1.0, 0.5, 0.1799], ["C", 0.1667, 0.8333, 0.1799], ["C", 0.0, 0.0, 0.1799], ["C", 0.1667, 0.3333, 0.1799], ["C", 0.3333, 0.6667, 0.1799], ["C", 0.3333, 0.1667, 0.1799], ["C", 0.5, 0.5, 0.1799], ["C", 0.6667, 0.8333, 0.1799], ["C", 0.5, 1.0, 0.1799], ["C", 0.6667, 0.3333, 0.1799], ["C", 0.8333, 0.6667, 0.1799], ["C", 0.8333, 0.1667, 0.1799], ["Si", 1.0, 0.5, 0.2215], ["Si", 0.1667, 0.8333, 0.2215], ["Si", 0.0, 0.0, 0.2215], ["Si", 0.1667, 0.3333, 0.2215], ["Si", 0.3333, 0.6667, 0.2215], ["Si", 0.3333, 0.1667, 0.2215], ["Si", 0.5, 0.5, 0.2215], ["Si", 0.6667, 0.8333, 0.2215], ["Si", 0.5, 1.0, 0.2215], ["Si", 0.6667, 0.3333, 0.2215], ["Si", 0.8333, 0.6667, 0.2215], ["Si", 0.8333, 0.1667, 0.2215], ["C", 0.1667, 0.6667, 0.2354], ["C", 0.3333, 0.0, 0.2354], ["C", 0.1667, 0.1667, 0.2354], ["C", 0.3333, 0.5, 0.2354], ["C", 0.5, 0.8333, 0.2354], ["C", 0.5, 0.3333, 0.2354], ["C", 0.6667, 0.6667, 0.2354], ["C", 0.8333, 0.0, 0.2354], ["C", 0.6667, 0.1667, 0.2354], ["C", 0.8333, 0.5, 0.2354], ["C", 0.0, 0.8333, 0.2354], ["C", 0.0, 0.3333, 0.2354], ["H", 0.1667, 0.6667, 0.2589], ["H", 0.3333, 0.0, 0.2589], ["H", 0.1667, 0.1667, 0.2589], ["H", 0.3333, 0.5, 0.2589], ["H", 0.5, 0.8333, 0.2589], ["H", 0.5, 0.3333, 0.2589], ["H", 0.6667, 0.6667, 0.2589], ["H", 0.8333, 0.0, 0.2589], ["H", 0.6667, 0.1667, 0.2589], ["H", 0.8333, 0.5, 0.2589], ["H", 0.0, 0.8333, 0.2589], ["H", 0.0, 0.3333, 0.2589], ["O", 0.8189, 0.1742, 0.6384], ["O", 0.0137, 0.9341, 0.7967], ["O", 0.9543, 0.3012, 0.8694], ["O", 0.1533, 0.3237, 0.6395], ["O", 0.72, 0.0724, 0.9064], ["O", 0.3281, 0.3345, 0.9198], ["Ta", 0.6547, 0.6718, 0.6662], ["Mg", 0.6912, 0.6848, 0.9431], ["O", 0.5632, 0.3781, 0.8495], ["Mg", 0.8376, 0.5058, 0.6666], ["O", 0.8351, 0.8347, 0.6835], ["O", 0.8401, 0.6713, 0.9652], ["Mg", 0.4997, 0.3442, 0.9403], ["O", 0.6557, 0.5076, 0.6848], ["O", 0.3172, 0.6621, 0.9631], ["O", 0.7181, 0.5115, 0.739], ["O", 0.1572, 0.6132, 0.8571], ["Mg", 0.1818, 0.2109, 0.6714], ["O", 0.1176, 0.2459, 0.7603], ["Ta", 0.9943, 0.4849, 0.8806], ["Ta", 0.1237, 0.9783, 0.8362], ["O", 0.7004, 0.6693, 0.8505], ["O", 0.5213, 0.5115, 0.6378], ["Mg", 0.3131, 0.6752, 0.8859], ["Ta", 0.6578, 0.5575, 0.8166], ["Mg", 0.3237, 0.4909, 0.9428], ["O", 0.1603, 0.3342, 0.9646], ["Ta", 0.9671, 0.0608, 0.7731], ["O", 0.6489, 0.8128, 0.638], ["O", 0.2171, 0.849, 0.814], ["Mg", 0.4983, 0.3329, 0.6603], ["O", 0.0297, 0.0248, 0.9642], ["O", 0.3725, 0.3267, 0.6936], ["O", 0.8253, 0.0875, 0.7869], ["O", 0.1429, 0.5554, 0.7066], ["O", 0.9098, 0.3822, 0.7519], ["O", 0.3346, 0.1714, 0.6385], ["O", 0.4986, 0.1573, 0.6848], ["O", 0.3843, 0.7539, 0.7433], ["Ta", 0.0123, 0.8559, 0.6675], ["Ta", 0.8915, 0.0846, 0.8781], ["Mg", 0.3352, 0.0001, 0.6598], ["O", 0.1715, 0.0145, 0.6856], ["O", 0.0146, 0.5179, 0.964], ["O", 0.5778, 0.1695, 0.8105], ["Ta", 0.1659, 0.1539, 0.9338], ["O", 0.3189, 0.8322, 0.9103], ["Mg", 0.8488, 0.706, 0.8821], ["O", 0.814, 0.5384, 0.7994], ["O", 0.2775, 0.5944, 0.7986], ["O", 0.5051, 0.5138, 0.9632], ["O", 0.0169, 0.6452, 0.9129], ["O", 0.0008, 0.5003, 0.6401], ["Mg", 0.1645, 0.6559, 0.6645], ["Mg", 0.6515, 0.8181, 0.858], ["O", 0.481, 0.3932, 0.8012], ["O", 0.3249, 0.0774, 0.8547], ["Ta", 0.4506, 0.2177, 0.8244], ["Mg", 0.4657, 0.6875, 0.7741], ["O", 0.3323, 0.183, 0.9639], ["Mg", 0.3173, 0.3124, 0.774], ["O", 0.5332, 0.0343, 0.962], ["O", 0.7502, 0.0243, 0.8479], ["O", 0.8378, 0.6768, 0.6386], ["O", 0.845, 0.3593, 0.9175], ["O", 0.8208, 0.3272, 0.6852], ["O", 0.0217, 0.2176, 0.6945], ["Mg", 0.3541, 0.0313, 0.897], ["O", 0.0456, 0.089, 0.8522], ["Ta", 0.8739, 0.5257, 0.7606], ["O", 0.2579, 0.9354, 0.7385], ["Ta", 0.3201, 0.7451, 0.8226], ["O", 0.8327, 0.1935, 0.9636], ["O", 0.5422, 0.2093, 0.9109], ["O", 0.4385, 0.2661, 0.7447], ["Ta", 0.2369, 0.7498, 0.7247], ["O", 0.3316, 0.6824, 0.6395], ["O", 0.3193, 0.8348, 0.6866], ["Mg", 0.4877, 0.8246, 0.6679], ["O", 0.6309, 0.6792, 0.7933], ["O", 0.6683, 0.0075, 0.6876], ["O", 0.4295, 0.51, 0.7477], ["O", 0.0029, 0.6911, 0.684], ["O", 0.1813, 0.5284, 0.915], ["Ta", 0.5147, 0.4367, 0.724], ["O", 0.007, 0.9922, 0.6379], ["Mg", 0.0062, 0.3381, 0.9397], ["Ta", 0.6687, 0.1625, 0.6691], ["O", 0.6677, 0.8293, 0.9626], ["O", 0.8489, 0.5083, 0.8656], ["O", 0.5276, 0.6814, 0.6903], ["O", 0.0235, 0.8209, 0.858], ["O", 0.5077, 0.0051, 0.6386], ["Mg", 0.0612, 0.3591, 0.7287], ["O", 0.8185, 0.8884, 0.8891], ["O", 0.8968, 0.9659, 0.7389], ["O", 0.1825, 0.0255, 0.9109], ["O", 0.4918, 0.8624, 0.8019], ["O", 0.2718, 0.1344, 0.8014], ["Mg", 0.3417, 0.1106, 0.7161], ["O", 0.666, 0.3304, 0.6388], ["O", 0.1743, 0.8304, 0.9652], ["O", 0.0193, 0.1816, 0.9143], ["O", 0.4471, 0.7542, 0.8557], ["O", 0.0554, 0.6904, 0.7539], ["Mg", 0.8529, 0.0211, 0.7018], ["Ta", 0.6784, 0.169, 0.9338], ["Mg", 0.6646, 0.048, 0.8114], ["O", 0.7012, 0.5511, 0.9136], ["Mg", 0.8418, 0.5221, 0.9407], ["O", 0.67, 0.3423, 0.9631], ["Ta", 0.1816, 0.7041, 0.9375], ["Mg", 0.661, 0.3932, 0.8859], ["O", 0.1583, 0.8394, 0.6382], ["Mg", 0.1623, 0.8922, 0.7761], ["Mg", 0.9927, 0.3253, 0.6625]]}, "structure_after_r2scan": {"lattice_angstrom": [[9.228, 5.328, 0.0], [-9.228, 5.328, 0.0], [0.0, 0.0, 45.462]], "sites_fractional": [["Si", 0.9992, 0.4968, 0.6034], ["Si", 0.1641, 0.8306, 0.6017], ["Si", 0.0013, 0.9982, 0.6029], ["Si", 0.1645, 0.3302, 0.6043], ["Si", 0.3328, 0.6667, 0.6038], ["Si", 0.331, 0.1653, 0.6026], ["Si", 0.5011, 0.5006, 0.6021], ["Si", 0.6643, 0.829, 0.6026], ["Si", 0.5015, 0.998, 0.6021], ["Si", 0.6655, 0.3303, 0.6026], ["Si", 0.8333, 0.666, 0.6022], ["Si", 0.831, 0.1657, 0.603], ["C", 0.165, 0.6642, 0.5892], ["C", 0.3331, 0.9982, 0.5894], ["C", 0.1657, 0.1655, 0.589], ["C", 0.3323, 0.4988, 0.5901], ["C", 0.4998, 0.8318, 0.5889], ["C", 0.4993, 0.332, 0.5891], ["C", 0.6676, 0.6658, 0.5884], ["C", 0.8328, 0.9984, 0.5903], ["C", 0.6655, 0.1651, 0.5886], ["C", 0.8327, 0.4982, 0.5897], ["C", 0.9989, 0.8316, 0.5884], ["C", 0.999, 0.3314, 0.5894], ["Si", 0.1662, 0.6658, 0.5476], ["Si", 0.3333, 0.9996, 0.5475], ["Si", 0.1664, 0.1667, 0.5476], ["Si", 0.3328, 0.4996, 0.548], ["Si", 0.4999, 0.8329, 0.5474], ["Si", 0.4997, 0.333, 0.5475], ["Si", 0.6669, 0.6666, 0.5471], ["Si", 0.8333, 0.9998, 0.5479], ["Si", 0.6665, 0.1664, 0.5473], ["Si", 0.8333, 0.4996, 0.5476], ["Si", 0.9997, 0.8329, 0.5472], ["Si", 1.0, 0.333, 0.5478], ["C", 0.1667, 0.5, 0.5337], ["C", 0.3333, 0.8333, 0.5337], ["C", 0.1667, 1.0, 0.5337], ["C", 0.3333, 0.3333, 0.5337], ["C", 0.5, 0.6667, 0.5337], ["C", 0.5, 0.1667, 0.5337], ["C", 0.6667, 0.5, 0.5337], ["C", 0.8333, 0.8333, 0.5337], ["C", 0.6667, 1.0, 0.5337], ["C", 0.8333, 0.3333, 0.5337], ["C", 0.0, 0.6667, 0.5337], ["C", 0.0, 0.1667, 0.5337], ["Si", 0.1667, 0.5, 0.492], ["Si", 0.3333, 0.8333, 0.492], ["Si", 0.1667, 1.0, 0.492], ["Si", 0.3333, 0.3333, 0.492], ["Si", 0.5, 0.6667, 0.492], ["Si", 0.5, 0.1667, 0.492], ["Si", 0.6667, 0.5, 0.492], ["Si", 0.8333, 0.8333, 0.492], ["Si", 0.6667, 1.0, 0.492], ["Si", 0.8333, 0.3333, 0.492], ["Si", 0.0, 0.6667, 0.492], ["Si", 0.0, 0.1667, 0.492], ["C", 0.1667, 0.6667, 0.4782], ["C", 0.3333, 0.0, 0.4782], ["C", 0.1667, 0.1667, 0.4782], ["C", 0.3333, 0.5, 0.4782], ["C", 0.5, 0.8333, 0.4782], ["C", 0.5, 0.3333, 0.4782], ["C", 0.6667, 0.6667, 0.4782], ["C", 0.8333, 0.0, 0.4782], ["C", 0.6667, 0.1667, 0.4782], ["C", 0.8333, 0.5, 0.4782], ["C", 0.0, 0.8333, 0.4782], ["C", 0.0, 0.3333, 0.4782], ["Si", 0.1667, 0.6667, 0.4366], ["Si", 0.3333, 0.0, 0.4366], ["Si", 0.1667, 0.1667, 0.4366], ["Si", 0.3333, 0.5, 0.4366], ["Si", 0.5, 0.8333, 0.4366], ["Si", 0.5, 0.3333, 0.4366], ["Si", 0.6667, 0.6667, 0.4366], ["Si", 0.8333, 0.0, 0.4366], ["Si", 0.6667, 0.1667, 0.4366], ["Si", 0.8333, 0.5, 0.4366], ["Si", 0.0, 0.8333, 0.4366], ["Si", 0.0, 0.3333, 0.4366], ["C", 1.0, 0.5, 0.4229], ["C", 0.1667, 0.8333, 0.4229], ["C", 0.0, 0.0, 0.4229], ["C", 0.1667, 0.3333, 0.4229], ["C", 0.3333, 0.6667, 0.4229], ["C", 0.3333, 0.1667, 0.4229], ["C", 0.5, 0.5, 0.4229], ["C", 0.6667, 0.8333, 0.4229], ["C", 0.5, 1.0, 0.4229], ["C", 0.6667, 0.3333, 0.4229], ["C", 0.8333, 0.6667, 0.4229], ["C", 0.8333, 0.1667, 0.4229], ["Si", 1.0, 0.5, 0.3813], ["Si", 0.1667, 0.8333, 0.3813], ["Si", 0.0, 0.0, 0.3813], ["Si", 0.1667, 0.3333, 0.3813], ["Si", 0.3333, 0.6667, 0.3813], ["Si", 0.3333, 0.1667, 0.3813], ["Si", 0.5, 0.5, 0.3813], ["Si", 0.6667, 0.8333, 0.3813], ["Si", 0.5, 1.0, 0.3813], ["Si", 0.6667, 0.3333, 0.3813], ["Si", 0.8333, 0.6667, 0.3813], ["Si", 0.8333, 0.1667, 0.3813], ["C", 0.1667, 0.6667, 0.3674], ["C", 0.3333, 0.0, 0.3674], ["C", 0.1667, 0.1667, 0.3674], ["C", 0.3333, 0.5, 0.3674], ["C", 0.5, 0.8333, 0.3674], ["C", 0.5, 0.3333, 0.3674], ["C", 0.6667, 0.6667, 0.3674], ["C", 0.8333, 0.0, 0.3674], ["C", 0.6667, 0.1667, 0.3674], ["C", 0.8333, 0.5, 0.3674], ["C", 0.0, 0.8333, 0.3674], ["C", 0.0, 0.3333, 0.3674], ["H", 0.1667, 0.6667, 0.3438], ["H", 0.3333, 0.0, 0.3438], ["H", 0.1667, 0.1667, 0.3438], ["H", 0.3333, 0.5, 0.3438], ["H", 0.5, 0.8333, 0.3438], ["H", 0.5, 0.3333, 0.3438], ["H", 0.6667, 0.6667, 0.3438], ["H", 0.8333, 0.0, 0.3438], ["H", 0.6667, 0.1667, 0.3438], ["H", 0.8333, 0.5, 0.3438], ["H", 0.0, 0.8333, 0.3438], ["H", 0.0, 0.3333, 0.3438], ["Si", 0.001, 0.5023, 0.0009], ["Si", 0.1662, 0.8341, 0.0012], ["Si", 0.0035, 0.0031, 0.9998], ["Si", 0.1645, 0.3312, 0.0012], ["Si", 0.331, 0.6669, 0.9996], ["Si", 0.3326, 0.1694, 0.9998], ["Si", 0.5024, 0.5043, 0.9995], ["Si", 0.6677, 0.8326, 0.9973], ["Si", 0.5025, 0.0025, 0.9995], ["Si", 0.6662, 0.3334, 0.0002], ["Si", 0.8336, 0.6685, 0.9998], ["Si", 0.8315, 0.1677, 0.0008], ["C", 0.1669, 0.6679, 0.0144], ["C", 0.3345, 0.002, 0.0128], ["C", 0.1678, 0.1681, 0.0148], ["C", 0.333, 0.5011, 0.0132], ["C", 0.4998, 0.8338, 0.0122], ["C", 0.5007, 0.3355, 0.0133], ["C", 0.6675, 0.6683, 0.0138], ["C", 0.8338, 0.0011, 0.0126], ["C", 0.6659, 0.1677, 0.0143], ["C", 0.8333, 0.5003, 0.0136], ["C", 0.0004, 0.8348, 0.0138], ["C", 0.9993, 0.3344, 0.0141], ["Si", 0.1668, 0.6667, 0.0557], ["Si", 0.3337, 0.0004, 0.055], ["Si", 0.1669, 0.1668, 0.0557], ["Si", 0.3336, 0.5004, 0.0551], ["Si", 0.5, 0.8332, 0.0545], ["Si", 0.5002, 0.3339, 0.0551], ["Si", 0.6667, 0.667, 0.055], ["Si", 0.8332, 0.9997, 0.0547], ["Si", 0.6663, 0.1667, 0.0555], ["Si", 0.833, 0.4999, 0.0552], ["Si", 0.9997, 0.8335, 0.0553], ["Si", 0.9997, 0.3333, 0.0556], ["C", 0.1667, 0.5, 0.0691], ["C", 0.3333, 0.8333, 0.0691], ["C", 0.1667, 1.0, 0.0691], ["C", 0.3333, 0.3333, 0.0691], ["C", 0.5, 0.6667, 0.0691], ["C", 0.5, 0.1667, 0.0691], ["C", 0.6667, 0.5, 0.0691], ["C", 0.8333, 0.8333, 0.0691], ["C", 0.6667, 1.0, 0.0691], ["C", 0.8333, 0.3333, 0.0691], ["C", 0.0, 0.6667, 0.0691], ["C", 0.0, 0.1667, 0.0691], ["Si", 0.1667, 0.5, 0.1108], ["Si", 0.3333, 0.8333, 0.1108], ["Si", 0.1667, 1.0, 0.1108], ["Si", 0.3333, 0.3333, 0.1108], ["Si", 0.5, 0.6667, 0.1108], ["Si", 0.5, 0.1667, 0.1108], ["Si", 0.6667, 0.5, 0.1108], ["Si", 0.8333, 0.8333, 0.1108], ["Si", 0.6667, 1.0, 0.1108], ["Si", 0.8333, 0.3333, 0.1108], ["Si", 0.0, 0.6667, 0.1108], ["Si", 0.0, 0.1667, 0.1108], ["C", 0.1667, 0.6667, 0.1246], ["C", 0.3333, 0.0, 0.1246], ["C", 0.1667, 0.1667, 0.1246], ["C", 0.3333, 0.5, 0.1246], ["C", 0.5, 0.8333, 0.1246], ["C", 0.5, 0.3333, 0.1246], ["C", 0.6667, 0.6667, 0.1246], ["C", 0.8333, 0.0, 0.1246], ["C", 0.6667, 0.1667, 0.1246], ["C", 0.8333, 0.5, 0.1246], ["C", 0.0, 0.8333, 0.1246], ["C", 0.0, 0.3333, 0.1246], ["Si", 0.1667, 0.6667, 0.1662], ["Si", 0.3333, 0.0, 0.1662], ["Si", 0.1667, 0.1667, 0.1662], ["Si", 0.3333, 0.5, 0.1662], ["Si", 0.5, 0.8333, 0.1662], ["Si", 0.5, 0.3333, 0.1662], ["Si", 0.6667, 0.6667, 0.1662], ["Si", 0.8333, 0.0, 0.1662], ["Si", 0.6667, 0.1667, 0.1662], ["Si", 0.8333, 0.5, 0.1662], ["Si", 0.0, 0.8333, 0.1662], ["Si", 0.0, 0.3333, 0.1662], ["C", 1.0, 0.5, 0.1799], ["C", 0.1667, 0.8333, 0.1799], ["C", 0.0, 0.0, 0.1799], ["C", 0.1667, 0.3333, 0.1799], ["C", 0.3333, 0.6667, 0.1799], ["C", 0.3333, 0.1667, 0.1799], ["C", 0.5, 0.5, 0.1799], ["C", 0.6667, 0.8333, 0.1799], ["C", 0.5, 1.0, 0.1799], ["C", 0.6667, 0.3333, 0.1799], ["C", 0.8333, 0.6667, 0.1799], ["C", 0.8333, 0.1667, 0.1799], ["Si", 1.0, 0.5, 0.2215], ["Si", 0.1667, 0.8333, 0.2215], ["Si", 0.0, 0.0, 0.2215], ["Si", 0.1667, 0.3333, 0.2215], ["Si", 0.3333, 0.6667, 0.2215], ["Si", 0.3333, 0.1667, 0.2215], ["Si", 0.5, 0.5, 0.2215], ["Si", 0.6667, 0.8333, 0.2215], ["Si", 0.5, 1.0, 0.2215], ["Si", 0.6667, 0.3333, 0.2215], ["Si", 0.8333, 0.6667, 0.2215], ["Si", 0.8333, 0.1667, 0.2215], ["C", 0.1667, 0.6667, 0.2354], ["C", 0.3333, 0.0, 0.2354], ["C", 0.1667, 0.1667, 0.2354], ["C", 0.3333, 0.5, 0.2354], ["C", 0.5, 0.8333, 0.2354], ["C", 0.5, 0.3333, 0.2354], ["C", 0.6667, 0.6667, 0.2354], ["C", 0.8333, 0.0, 0.2354], ["C", 0.6667, 0.1667, 0.2354], ["C", 0.8333, 0.5, 0.2354], ["C", 0.0, 0.8333, 0.2354], ["C", 0.0, 0.3333, 0.2354], ["H", 0.1667, 0.6667, 0.2589], ["H", 0.3333, 0.0, 0.2589], ["H", 0.1667, 0.1667, 0.2589], ["H", 0.3333, 0.5, 0.2589], ["H", 0.5, 0.8333, 0.2589], ["H", 0.5, 0.3333, 0.2589], ["H", 0.6667, 0.6667, 0.2589], ["H", 0.8333, 0.0, 0.2589], ["H", 0.6667, 0.1667, 0.2589], ["H", 0.8333, 0.5, 0.2589], ["H", 0.0, 0.8333, 0.2589], ["H", 0.0, 0.3333, 0.2589], ["O", 0.8195, 0.1721, 0.6389], ["O", 0.0275, 0.9058, 0.7973], ["O", 0.9242, 0.2552, 0.8705], ["O", 0.1524, 0.3186, 0.6398], ["O", 0.7064, 0.0463, 0.9098], ["O", 0.3201, 0.3264, 0.9195], ["Ta", 0.6501, 0.662, 0.6675], ["Mg", 0.7165, 0.7084, 0.9374], ["O", 0.5699, 0.3306, 0.849], ["Mg", 0.8341, 0.4968, 0.6664], ["O", 0.8348, 0.8237, 0.6847], ["O", 0.8346, 0.6636, 0.9643], ["Mg", 0.5022, 0.3486, 0.9391], ["O", 0.6527, 0.4984, 0.6858], ["O", 0.3079, 0.6513, 0.9628], ["O", 0.7017, 0.4301, 0.7373], ["O", 0.151, 0.5535, 0.8561], ["Mg", 0.1796, 0.1941, 0.6699], ["O", 0.118, 0.222, 0.761], ["Ta", 0.9868, 0.4439, 0.8807], ["Ta", 0.1126, 0.9756, 0.8387], ["O", 0.7071, 0.6302, 0.8489], ["O", 0.5198, 0.506, 0.6382], ["Mg", 0.2992, 0.6515, 0.8862], ["Ta", 0.6759, 0.5198, 0.8146], ["Mg", 0.3191, 0.4818, 0.9437], ["O", 0.1554, 0.3243, 0.965], ["Ta", 0.9754, 0.0368, 0.7747], ["O", 0.6491, 0.8072, 0.6386], ["O", 0.2211, 0.7462, 0.8084], ["Mg", 0.4958, 0.327, 0.66], ["O", 0.0289, 0.0163, 0.9645], ["O", 0.3673, 0.3172, 0.6922], ["O", 0.842, 0.055, 0.7952], ["O", 0.1371, 0.5217, 0.7028], ["O", 0.9036, 0.3144, 0.7509], ["O", 0.332, 0.1644, 0.6387], ["O", 0.497, 0.1468, 0.6859], ["O", 0.3647, 0.697, 0.7455], ["Ta", 0.0098, 0.8434, 0.668], ["Ta", 0.8584, 0.0427, 0.8839], ["Mg", 0.3348, 0.9954, 0.6596], ["O", 0.1714, 0.996, 0.6869], ["O", 0.007, 0.5084, 0.9641], ["O", 0.5421, 0.098, 0.8096], ["Ta", 0.1653, 0.1445, 0.9342], ["O", 0.3069, 0.8104, 0.9094], ["Mg", 0.8608, 0.6726, 0.8812], ["O", 0.8213, 0.4817, 0.798], ["O", 0.3096, 0.5068, 0.7993], ["O", 0.4989, 0.5064, 0.9632], ["O", 0.0039, 0.6322, 0.9122], ["O", 0.9988, 0.4946, 0.6399], ["Mg", 0.1642, 0.6511, 0.663], ["Mg", 0.644, 0.7643, 0.8598], ["O", 0.4989, 0.3605, 0.7992], ["O", 0.3132, 0.0436, 0.8545], ["Ta", 0.4444, 0.1834, 0.8239], ["Mg", 0.4942, 0.6555, 0.7713], ["O", 0.331, 0.1797, 0.9638], ["Mg", 0.3098, 0.328, 0.7816], ["O", 0.5238, 0.0226, 0.9632], ["O", 0.7238, 0.9728, 0.8525], ["O", 0.8374, 0.6715, 0.639], ["O", 0.8376, 0.34, 0.9179], ["O", 0.8199, 0.3211, 0.686], ["O", 0.0185, 0.1943, 0.6937], ["Mg", 0.3466, 0.0102, 0.897], ["O", 0.019, 0.0577, 0.8573], ["Ta", 0.8614, 0.4544, 0.7583], ["O", 0.236, 0.8773, 0.7425], ["Ta", 0.3264, 0.6614, 0.8211], ["O", 0.8256, 0.1838, 0.9646], ["O", 0.5343, 0.189, 0.9115], ["O", 0.408, 0.2108, 0.7443], ["Ta", 0.229, 0.7067, 0.7246], ["O", 0.3318, 0.6802, 0.6392], ["O", 0.3191, 0.8211, 0.6889], ["Mg", 0.4894, 0.821, 0.6668], ["O", 0.6648, 0.6422, 0.7891], ["O", 0.6677, 0.0017, 0.6883], ["O", 0.4396, 0.478, 0.7478], ["O", 0.0033, 0.6796, 0.684], ["O", 0.1601, 0.5058, 0.9154], ["Ta", 0.5004, 0.3813, 0.7243], ["O", 0.0118, 0.9876, 0.6388], ["Mg", 0.9981, 0.3229, 0.9413], ["Ta", 0.67, 0.1568, 0.6696], ["O", 0.6689, 0.8244, 0.9623], ["O", 0.8508, 0.4823, 0.8655], ["O", 0.5262, 0.6823, 0.6901], ["O", 0.0269, 0.8003, 0.8554], ["O", 0.5068, 0.0004, 0.6389], ["Mg", 0.0704, 0.3256, 0.728], ["O", 0.7949, 0.8413, 0.8952], ["O", 0.8813, 0.9482, 0.7414], ["O", 0.1806, 0.0151, 0.9111], ["O", 0.5059, 0.7935, 0.8035], ["O", 0.2536, 0.143, 0.8093], ["Mg", 0.3297, 0.0462, 0.7189], ["O", 0.664, 0.3248, 0.6392], ["O", 0.1685, 0.8205, 0.9647], ["O", 0.0054, 0.1579, 0.916], ["O", 0.4386, 0.6906, 0.8579], ["O", 0.0375, 0.6239, 0.7509], ["Mg", 0.8473, 0.0058, 0.703], ["Ta", 0.6667, 0.154, 0.9359], ["Mg", 0.6542, 0.9964, 0.8133], ["O", 0.6902, 0.5242, 0.9136], ["Mg", 0.8328, 0.5073, 0.9411], ["O", 0.6648, 0.3298, 0.9632], ["Ta", 0.1666, 0.6889, 0.9374], ["Mg", 0.6627, 0.368, 0.8865], ["O", 0.1594, 0.8318, 0.6385], ["Mg", 0.1283, 0.8011, 0.779], ["Mg", 0.9995, 0.3253, 0.6648]]}, "definitions": "The barrier for holes is the channel's valence edge less the insulator's, and that for electrons is the insulator's conduction edge less the channel's. By our own rule, the glass's valence edge passes over one filled level for every 20 anions, which in oxides usually puts it 0.2 to 0.7 eV under the highest, and with nitrogen can put it further. Its conduction edge passes over up to as many empty levels that are spread over fewer than ten atoms.", "run_times": ["r²SCAN and HSE06 on the channel's crystal (8 atoms): 8 s on 16 vCPUs (Intel Xeon).", "melt, quench and vibrations of the glass with PET-MAD, 6 runs (117 atoms): 2,294 to 2,632 s each on 4 vCPUs (AMD EPYC).", "r²SCAN relaxation of the glass in the DFT code, 6 runs (117 atoms): 145 to 915 s each on 16 vCPUs (AMD EPYC, Intel Xeon).", "levels of the glass in the DFT code, once with HSE06 and twice with dielectric-dependent PBE0, 6 runs (117 atoms): 263 to 670 s each on 16 vCPUs (AMD EPYC, Intel Xeon).", "melt and quench of the insulator on the channel with PET-MAD, 10 runs (284 atoms): 1,357 to 2,039 s each on 16 vCPUs (AMD EPYC).", "r²SCAN relaxation of the stack in the DFT code, 10 runs (380 atoms): 236 to 655 s each on 16 vCPUs (Intel Xeon)."]}